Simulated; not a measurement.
{"material": "amorphous Zr₄₈Al₃₂Hf₂₀ oxide", "nominal_atomic_percent": {"Al": 11.27, "Hf": 7.04, "O": 64.79, "Zr": 16.9}, "how_its_cells_were_made": "The learned potential PET-MAD-S 1.6 cooled 6 melts of about 100 atoms (starting temperature 3300 to 4100 K) at 74 to 91 K/ps, with its pressure corrected to DFT's, to 45% of their starting temperature, and then to 300 K in a few ps. VASP, in r²SCAN+rVV10 without spin, then relaxed each glass's atoms and volume at 0 K. Springs kept the hot anions from pairing. So fast a quench leaves more disorder than a real glass has, and the composition may really crystallise or unmix.", "cell": "Number 3 of 6. One cell's values scatter about the glass's.", "atoms_in_the_cell": {"Al": 12, "Hf": 7, "O": 66, "Zr": 17}, "structure": {"method": "A learned potential's quench, last relaxed in r²SCAN+rVV10 by our DFT code.", "cubic_cell_side_angstrom": 10.603, "positions_angstrom": {"Al": [[1.94, 8.9, 1.83], [0.78, 2.73, 8.13], [3.83, 6.23, 2.4], [0.17, 3.62, 0.7], [4.35, 0.78, 9.89], [8.69, 2.32, 10.27], [7.28, 5.27, 6.79], [4.89, 7.01, 7.14], [1.09, 5.38, 4.25], [4.03, 4.97, 4.7], [1.87, 10.56, 9.84], [10.29, 5.12, 6.34]], "Hf": [[9.86, 0.19, 8.26], [2.57, 5.12, 7.62], [4.83, 8.87, 1.62], [3.41, 2.0, 5.83], [4.89, 10.04, 7.25], [6.61, 2.97, 5.0], [7.34, 4.32, 1.23]], "O": [[1.99, 1.83, 4.4], [10.45, 6.84, 9.18], [6.49, 8.59, 0.24], [3.46, 0.02, 5.8], [4.16, 8.31, 6.14], [0.52, 4.53, 7.82], [5.52, 4.6, 0.48], [4.63, 2.55, 9.51], [4.51, 3.33, 4.83], [2.68, 5.19, 3.61], [0.93, 1.2, 8.99], [6.99, 1.95, 0.37], [1.38, 8.49, 5.74], [3.41, 10.25, 2.73], [9.26, 0.55, 0.1], [1.68, 3.15, 1.34], [9.71, 6.91, 6.45], [6.0, 8.69, 3.38], [6.44, 6.79, 6.19], [2.28, 7.01, 8.37], [7.61, 0.14, 2.18], [0.81, 7.67, 1.18], [9.42, 10.4, 4.22], [2.97, 5.57, 1.05], [5.25, 0.11, 0.74], [9.21, 8.57, 2.35], [7.6, 6.37, 8.33], [3.06, 8.58, 0.42], [6.33, 3.79, 7.0], [4.02, 5.61, 6.29], [5.9, 0.37, 8.94], [2.35, 4.53, 9.54], [8.11, 6.08, 0.21], [5.78, 8.3, 8.17], [1.1, 10.36, 1.04], [0.08, 1.56, 2.77], [10.51, 1.72, 6.81], [1.39, 5.78, 5.95], [8.31, 1.98, 5.05], [0.12, 5.35, 0.56], [5.11, 6.93, 1.27], [1.07, 9.34, 3.39], [4.07, 2.47, 2.04], [5.93, 1.04, 4.11], [10.55, 4.06, 4.81], [9.12, 3.26, 1.23], [10.58, 6.58, 3.59], [2.43, 3.01, 7.23], [8.31, 9.38, 8.85], [7.95, 5.83, 2.63], [6.75, 9.85, 6.25], [3.42, 10.38, 8.73], [7.35, 4.88, 4.99], [9.73, 9.4, 6.75], [0.71, 9.41, 8.95], [4.72, 6.03, 8.68], [3.22, 7.82, 2.92], [5.07, 5.86, 3.64], [5.25, 1.54, 6.8], [8.84, 4.54, 7.17], [10.23, 3.18, 9.64], [7.69, 3.84, 9.64], [2.89, 1.16, 0.19], [8.14, 8.18, 4.85], [6.7, 3.29, 2.89], [8.25, 1.48, 8.64]], "Zr": [[1.79, 6.6, 10.39], [7.81, 8.29, 7.16], [5.89, 1.57, 2.16], [7.32, 10.11, 4.23], [10.29, 2.0, 4.79], [10.21, 8.47, 4.62], [9.61, 6.76, 1.68], [6.38, 2.46, 8.49], [2.19, 1.37, 2.26], [0.6, 7.92, 7.61], [9.27, 5.19, 9.11], [7.27, 10.38, 10.36], [9.8, 10.52, 2.03], [2.95, 9.08, 4.63], [6.87, 6.71, 4.05], [6.1, 6.72, 9.98], [3.59, 3.67, 0.35]]}}, "density": {"method": "The volume that VASP's r²SCAN+rVV10 gave after the learned potential's quench.", "known_error": "It was 4% from the measured density (root mean square) in 45 oxide glasses and dense films.", "g_per_cm3": 5.82}, "thermal_conductivity": {"method": "Calculated by the harmonic theory of Allen and Feldman, in r²SCAN+rVV10 without spin, by our plane-wave PAW DFT code. That relaxed the cell's atoms again at its volume, to 0.003 eV/Å, and found its force constants by perturbation theory, at 500 eV and Γ. They were interpolated to 4×4×4 wavevectors, with the long-ranged forces of the Born charges. A mode's diffusivity sums its couplings to the others by the heat flux, and we gave that sum's delta function a Gaussian's standard deviation of 1.2 meV, which is four spacings of the lower half of the modes. The modes have Bose–Einstein statistics, and the structure is frozen at every temperature. Anharmonicity, the long free paths of sound waves, any electrons' heat and a film's interfaces are left out.", "known_error": "It usually reads low, and it failed its check on films. For about 55 bulk oxide glasses at room temperature, it gave a median 0.8 of the measured value, and 0.65 to 1.1 for eight in ten. About a quarter of those were measured as diffusivities, which we multiplied by our own heat capacities. For 19 oxide and nitride films the median was 0.8 too, but that range was 0.5 to 1.6, and it predicted the changes between one laboratory's films no better than assuming none. In–Zn and In–Ga–Zn oxides read 0.45 to 0.75, and no oxide of Hf or Zr could be checked. Other temperatures are nearly unchecked, and the cold values can be much lower still, as Si₃N₄'s was at 100 K.", "at_300_k_w_per_m_k": 0.99, "along_x_y_and_z_at_300_k_w_per_m_k": [1.0, 0.973, 0.994], "by_temperature_w_per_m_k": {"100 K": 0.435, "150 K": 0.642, "200 K": 0.797, "250 K": 0.91, "300 K": 0.99, "400 K": 1.09, "500 K": 1.15, "600 K": 1.18}}, "dielectric_response": {"method": "Perturbation theory in r²SCAN+rVV10 by our DFT code, on a shifted 2×2×2 mesh, with the ions' part from the harmonic modes at Γ. One soft mode can dominate that part in a cell.", "known_error": "These weren't themselves checked against measurements. In 356 oxide cells both constants were a median 2% above those of a method in VASP, whose static constant erred by about 25% against measured oxides. That one was 1.6 to 1.8 times too high for five of nine films with much La or Zr, and only 0.4 to 0.6 of the four highest measured constants, those of Nb₂O₅, SrTa₂O₆, LaLuO₃ and a bismuth borate.", "electronic_dielectric_constant": 4.17, "static_dielectric_constant": 21.9, "mean_born_charges_e": {"Al": 2.99, "Hf": 4.94, "O": -2.37, "Zr": 5.07}}, "run_times": ["r²SCAN+rVV10 relaxation, perturbation theory with a field and Allen–Feldman sums in our DFT code (102 atoms): 538 s on 16 vCPUs (AMD EPYC)."]}